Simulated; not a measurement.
{"formula": "MgB2", "space_group": "P6/mmm", "property": "phonon-limited electrical resistivity", "method": {"name": "Harmonic phonons and their coupling to the electrons by linear response in r²SCAN, without spin–orbit coupling, and then the Boltzmann equation, whose result our own script scales to the converged plasma energy", "program": "dft", "known_error": "In our tests it gave 0.35 to 1.6 times the measured resistivities of 37 compounds, and typically 0.85 times."}, "notes": ["The mesh of phonons stands for a supercell 12 Å wide. The electrons' smearing of 0.4 eV, with which the phonons were calculated, can hide a weak charge-density wave.", "The resistivity that is given without an axis is the inverse of the conductivity's mean over directions, the mean free path is a mean too, and the plasma energy a root mean square.", "The wire is a square one along the best of three directions at right angles, whose walls scatter every electron diffusely. Wires in other directions may differ: in our two tests on cubic metals, they gave up to 7% more in NiAl, and about twice as much in ReO₃.", "The mean free path isn't scaled to the converged plasma energy, and its convergence with the mesh for the Fermi surface wasn't checked. With an eighth of the points on the mesh for the Fermi surface, the resistivity comes out within 1%, and the wire's differs by under 1%. The full mesh's density of states is within 3% of the converged one. The phonons' own mesh wasn't refined.", "In our tests on 20 superconductors, λ in r²SCAN was typically 1.5 times the value inferred from experiment."], "values": {"resistivity_300K_microohm_cm": 6.4, "resistivity_by_axis_300K_microohm_cm": {"a": 6.5, "c": 6.3}, "resistivity_rise_300K_percent_per_K": 0.64, "resistivity_77K_microohm_cm": 0.083, "resistivity_of_8nm_wire_along_best_of_three_axes_300K_microohm_cm": 18, "current_weighted_mean_free_path_300K_nm": 18, "drude_lifetime_300K_fs": 15, "electronic_thermal_conductivity_by_wiedemann_franz_300K_W_per_m_K": 110, "plasma_energy_eV": 7.1, "plasma_energy_by_axis_eV": {"a": 7.3, "c": 6.7}, "root_mean_square_fermi_speed_1e6_m_per_s": 0.92, "states_of_both_spins_at_fermi_level_per_eV_per_atom": 0.22, "electron_phonon_coupling_lambda": 0.67, "transport_electron_phonon_coupling": 0.54, "phonon_energy_below_which_half_of_the_transport_coupling_lies_meV": 67, "phonon_energy_below_which_half_of_the_resistivity_at_77K_lies_meV": 33}, "measured": ["The measured resistivity is 9.6 μΩ cm, at 300 K, by electrical transport, on a polycrystalline wire (Canfield et al., arXiv:cond-mat/0212445, 2002).", "A measured resistivity includes scattering by defects, and in a magnet by spins.", "Measured: electron–phonon coupling constant 0.9 (by McMillan's formula, from measured Tc and average phonon energy, mu* = 0.1 assumed).", "Measured: electron–phonon coupling constant 0.89 (polycrystal, 87.7% dense, by McMillan's formula, McMillan formula with Tc = 39 K).", "Measured: plasma energy 6.3 eV (in the basal plane, 295 K, ellipsometry and reflectivity).", "Measured: plasma energy 6.3 eV (roughly, along c, from the spectral weight below 1.7 eV, at room temperature, by ellipsometry and reflectivity, on a single crystal).", "Measured: resistivity 10 μΩ cm (AlB2 type, 300 K, clean sample).", "Measured: resistivity 8 μΩ cm (AlB2 type, 273 K).", "Measured: resistivity 14.4 μΩ cm (polycrystal, 300 K, fully dense, minor MgO, four-probe).", "Measured: resistivity 9.6 μΩ cm (polycrystal, 300 K)."], "structure": {"cell": {"a": 3.068, "c": 3.514}, "sites": [["Mg", "1a", 0, 0, 0], ["B", "2d", "1/3", "2/3", 0.5]], "relaxed_in": "r²SCAN", "starting_structure": "a measured one from the Crystallography Open Database"}, "ground_state": {"method": "r²SCAN", "program": "dft", "energy_above_hull_meV_per_atom": 0, "magnetic_order": "none"}, "notes_on_the_results": {"notes": ["In μΩ cm, the resistivity is 1207 times the transport coupling, λ_tr, over the square of the plasma energy in eV, times 0.59 for how fully 300 K excites the phonons, and times 0.84 for the rest: the current favours the states that scatter least, and the bands change within kT of the Fermi level. The rise with temperature and the value at 77 K are by Ziman's formula, which at 77 K lay 10 to 80% above the full Boltzmann equation in our tests."]}, "run_times": {"this_property": ["r²SCAN single point (3 atoms, 448 k-points): 5 s on 4 vCPUs (Intel Xeon Platinum 8259CL).", "r²SCAN relaxation, 2 runs (3 atoms): 5 s (1,584 k-points, 5 steps) and 9 s (9,196 k-points, 6 steps) on 4 vCPUs.", "r²SCAN DFPT electron–phonon coupling with its ground state, Boltzmann resistivity and Eliashberg equations (3 atoms, 12×12×12 k-mesh, 4×4×4 q-mesh, 32×32×32 fine k- and q-mesh): 12 min on 16 vCPUs (Intel Xeon).", "Together these used 3.1 vCPU-hours."]}}